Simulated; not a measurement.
{"formula": "Sc2PaMoO8", "space_group": "Cmmm", "property": "magnetic ground state among collinear orders", "method": {"name": "r²SCAN", "program": "dft", "known_error": "On insulators without a U in our tests, it told rightly whether a magnet has a net moment or is an antiferromagnet in 124 of 135, missed measured ordered moments by 0.4 μB on average, and gave an order to 9 of 22 that really have none. Its competing phases and elements may have used any of our builds. Put on one zero, their energies agreed within 0.13 meV per atom in nine of ten, but about one magnetic run in fifty ended in another state."}, "notes": ["The moments are spins alone, and a site's is that within a sphere whose radius is about 0.4 of its atom's shortest bond. That holds only a third to three quarters of a 4d or 5d ion's spin.", "A label such as O3 counts that element's sites, in the structure's order.", "The values with spin–orbit coupling rest on a further run, with no atom moved and the spins started along c. All the others leave it out.", "Few compounds of Pa have been made, so a missing competing phase is likelier than usual."], "caution": "Some of these results are doubtful; see the notes after them.", "values": {"magnetic_order": "antiferromagnetic", "kind_of_order_is_decided_in_this_method": true, "net_moment_μB_per_formula_unit": 0.0, "site_moments_μB": {"Pa": [0.04, -0.04], "Mo": [0.47, -0.47], "O3": [0.03, -0.03]}, "with_spin_orbit": {"sizes_of_spin_moments_μB": {"Mo": 0.47}}, "without_it_on_the_same_k_points": {"sizes_of_spin_moments_μB": {"Mo": 0.47}}, "list_of_orders": [{"order": "the ground state's order (spins opposed in half of the Mo–Mo pairs at 4.81 Å and none at 6.55 Å)", "energy_meV_per_magnetic_atom": -5.5}, {"order": "spins opposed in half of the Mo–Mo pairs at 4.81 Å and all at 6.55 Å", "energy_meV_per_magnetic_atom": -1.9}, {"order": "parallel spins", "energy_meV_per_magnetic_atom": 0}, {"order": "spins opposed in all of the Mo–Mo pairs at 4.81 Å and none at 6.55 Å", "energy_meV_per_magnetic_atom": 1.7}]}, "structure": {"cell": {"a": 6.746, "b": 6.849, "c": 6.552}, "sites": [["Sc", "4k", 0, 0, 0.2562], ["Pa", "2b", 0.5, 0, 0], ["Mo", "2c", 0.5, 0, 0.5], ["O", "4g", 0.1882, 0, 0], ["O", "4h", 0.2177, 0, 0.5], ["O", "8n", 0, 0.3048, 0.2695]], "relaxed_in": "r²SCAN", "starting_structure": "a calculated one from the Alexandria database"}, "ground_state": {"method": "r²SCAN", "program": "dft", "energy_above_hull_meV_per_atom": 72}, "notes_on_the_results": {"notes": ["By their coarse meshes of k-points, the list's energies can be several meV off.", "Spins are opposed in half of the Mo–Mo pairs at 4.81 Å and in none at 6.55 Å. The spins form alternating (110) layers, 4.8 Å apart.", "This is the lowest state found from seven collinear starts. The list's distances and energies, per Mo, are from rougher runs with fewer k-points, on the structure relaxed from parallel spins. With the full k-points, and relaxed only where that promised a gain, this state lies 5.5 meV per Mo below parallel spins. Relaxing this order promised next to no gain, so its structure is the one to which the parallel start relaxed. The list leaves out further states, from +3.6 up.", "Without a U, the gap in r²SCAN of a compound with moments on an open d shell can be several times too narrow."]}}